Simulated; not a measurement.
{"formula": "Cs3TlCe2Te6", "space_group": "C2/m", "property": "orbital make-up of the electronic states", "method": {"name": "r²SCAN+rVV10, with Löwdin's projections of the states", "program": "our DFT code", "known_error": "In our tests on 61 crystals, our DFT code and VASP agreed within 0.05 eV on a centre and 1 point on a share nine times in ten, but another choice of orbitals often changes a share by 10 to 60% of itself, and typically moves a centre by 0.1 eV, or by 0.3 for an early metal's d and 0.7 for a metal's p."}, "notes": ["Our DFT code projects the states on free atoms' orbitals, made orthogonal by Löwdin's method, and our own script averages over energy, so counts and shares are approximate.", "A shell's centre is the mean energy of the middle 80% of its filled states, over all its element's atoms, and its marks are the means around their 10% and 90% points. Its count includes its share of the bonds, so a formally empty shell has one too.", "The shares of the highest filled and the lowest empty state are means over any states that are degenerate with them. Those within 0.3 eV can differ, since a flatter band nearby can outweigh that state.", "The rest of the states lies in shells that aren't named, such as most elements' outer s, or in no orbital, as between the atoms. Most metals' empty p shells aren't projected on, so their neighbours' counts and shares take in part of that weight.", "The empty d shell of Cs isn't projected on, so the other atoms' shares take in part of that weight.", "The d shell of Ce is wide enough to take in part of the neighbours' states, so its weight in the filled states can be too high.", "These states are calculated without spin–orbit coupling, which would split Ce 4f, Cs 5p, Te 5p and Tl 6p.", "The remaining notes are on the crystal's structure and ground state.", "r²SCAN leaves the 4f electron of trivalent Ce at the Fermi level, which can make an insulator a metal. A partly filled 4f shell has several states in r²SCAN, and a calculation can end in one that is up to 0.1 eV per atom above the lowest."], "caution": "The crystal's structure or ground state is in some doubt; see the notes after the results.", "structure": {"cell": {"a": 8.171, "b": 14.063, "c": 9.098, "beta": 107}, "sites": [["Cs", "2a", 0, 0, 0], ["Cs", "4g", 0, 0.3481, 0], ["Tl", "2d", 0, 0.5, 0.5], ["Ce", "4h", 0, 0.1685, 0.5], ["Te", "4i", 0.2012, 0, 0.6874], ["Te", "8j", 0.2477, 0.3185, 0.6971]], "relaxed_in": "r²SCAN+rVV10", "starting_structure": "a calculated one from the Alexandria database"}, "values": {"filled_shells": {"Cs 5p": {"electrons_per_atom": 6.0, "centre_eV": -8.6, "lower_mark_eV": -9.0, "upper_mark_eV": -8.4}, "Tl 6s": {"electrons_per_atom": 1.9, "centre_eV": -4.06, "lower_mark_eV": -5.3, "upper_mark_eV": -0.2}, "Tl 6p": {"electrons_per_atom": 1.2, "centre_eV": null, "lower_mark_eV": null, "upper_mark_eV": -1.0}, "Ce 5d": {"electrons_per_atom": 2.1, "centre_eV": null, "lower_mark_eV": null, "upper_mark_eV": -0.8}, "Ce 4f": {"electrons_per_atom": 1.1, "centre_eV": -0.71, "lower_mark_eV": -1.3, "upper_mark_eV": -0.2}, "Te 5s": {"electrons_per_atom": 1.7, "centre_eV": -10.0, "lower_mark_eV": -10.5, "upper_mark_eV": -8.9}, "Te 5p": {"electrons_per_atom": 4.6, "centre_eV": -1.41, "lower_mark_eV": -2.5, "upper_mark_eV": -0.5}}, "shares_within_0.3_eV_of_the_valence_band_top_percent": {"Te 5p": 52, "Tl 6s": 19, "Ce 4f": 16, "Ce 5d": 10, "Te 5s": 1, "the rest": 3}, "shares_within_0.3_eV_of_the_conduction_band_bottom_percent": {"Ce 4f": 96, "Te 5p": 2, "Ce 5d": 1, "the rest": 1}, "shares_of_the_highest_filled_state_percent": {"Te 5p": 49, "Tl 6s": 19, "Ce 4f": 18, "Ce 5d": 9, "Te 5s": 1, "the rest": 3}, "shares_of_the_lowest_empty_state_percent": {"Ce 4f": 99}}, "ground_state": {"method": "r²SCAN+rVV10", "program": "our DFT code", "energy_above_hull_meV_per_atom": 65, "magnetic_order": "none"}, "notes_on_the_results": {"notes": ["Part of Tl 6p lies far down, among the s bands, which pull its lower mark down to −10.1 eV, and can pull its centre too, which comes out at −3.01 eV, so neither is given as a value.", "Part of Ce 5d lies far down, among the s bands, which pull its lower mark down to −8.9 eV, and can pull its centre too, which comes out at −2.35 eV, so neither is given as a value.", "Energies are from the valence-band top, and states are counted down to −12 eV, or −17 for Cs 5p, Tl 6s, Tl 6p, Ce 5d, Te 5s and Te 5p. A shell may have gaps between its marks, so its centre is a mean and needn't be a level. Weight in a distant band can pull a mark far out, and the centre too.", "The highest energy at which Cs 5p holds most of the states is −8.23 eV, and the next band begins 3.25 eV above that.", "The remaining notes are on the crystal's structure and ground state.", "In r²SCAN+rVV10, a gap as narrow as this crystal's is often half the real one, or less.", "Its Ce comes out tetravalent, with no moment, which is doubtful in a compound without N, O, F or Cl: in our tests Ce was trivalent in all 30 such compounds that had a gap and a measured structure, though most of their formulas ask for that. So the real crystal, if it exists, may have moments on Ce, and then a narrower gap or none, whatever the method's usual error."]}, "run_times": {"this_property": ["Our DFT code, r²SCAN+rVV10 single point with density of states (12 atoms, 100 k-points, 448-point k-mesh for the density of states): 63 s on 16 vCPUs (AMD EPYC)."]}}